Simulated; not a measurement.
{"formula": "Rb2PH", "space_group": "Pnma", "property": "electric field gradients and quadrupole couplings", "method": {"name": "r²SCAN+rVV10", "program": "dft", "known_error": "In our tests on 74 crystals, 83 quadrupole couplings of various elements lay typically 10% from the measured ones, and within 25% four times in five, though small ones can be far off."}, "notes": ["The gradients are for atoms at rest. Vzz is the tensor's principal value of largest size. A coupling is the size of eQVzz/h, for the isotope's tabulated quadrupole moment Q (Stone, IAEA, INDC(NDS)-0833, 2021).", "Our tests had no ²H.", "The remaining notes are on the crystal's structure and ground state.", "The gap in r²SCAN+rVV10 is typically 20 to 30% too narrow, by our tests."], "structure": {"cell": {"a": 11.372, "b": 8.286, "c": 5.634}, "sites": [["Rb", "8d", 0.1239, -0.0013, 0.2343], ["P", "4c", 0.1255, 0.25, 0.7343], ["H", "4c", 0.2139, 0.25, 0.9178]], "relaxed_in": "r²SCAN+rVV10", "starting_structure": "a guess, made by putting other elements into another crystal's structure, and relaxing or resizing it with learned potentials"}, "values": {"sites": {"Rb": {"Vzz_1e21_V_per_m2": -1.17, "asymmetry": 0.38, "Vzz_axis": "at 75° to the line to its nearest atom, an H", "isotope": "87Rb", "quadrupole_coupling_size_MHz": 3.78, "highest_NQR_line_MHz": 1.93}, "P": {"Vzz_1e21_V_per_m2": 11.0, "asymmetry": 0.02}, "H": {"Vzz_1e21_V_per_m2": 1.76, "asymmetry": 0.01, "isotope": "2H", "quadrupole_coupling_size_MHz": 0.121, "highest_NQR_line_MHz": 0.091}}}, "ground_state": {"method": "r²SCAN+rVV10", "program": "dft", "energy_above_hull_meV_per_atom": 0, "magnetic_order": "none"}, "run_times": {"this_property": ["r²SCAN+rVV10 single point with electric field gradients (16 atoms, 80 k-points): 5 s on 16 vCPUs (AMD EPYC)."]}}